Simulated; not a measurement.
{"formula": "TaVRuGa", "space_group": "F-43m", "property": "magnetic ground state among collinear orders", "method": {"name": "r²SCAN", "program": "dft", "known_error": "On metals of V to Ni other than oxides and halides in our tests, it told rightly whether a magnet has a net moment or is an antiferromagnet in 82 of 96, made strong magnets' net moments 14% too large on average, and gave moments to 13 of 22 that have no magnetic order. Its competing phases and elements may have used any of our builds. Put on one zero, their energies agreed within 0.13 meV per atom in nine of ten, but about one magnetic run in fifty ended in another state."}, "notes": ["The moments are spins alone, and a site's is that within a sphere whose radius is about 0.4 of its atom's shortest bond.", "The values with spin–orbit coupling rest on a further run, with no atom moved and the spins started along c. All the others leave it out.", "Moments that are too large can reverse the polarisation's sign, as they do in iron.", "In our tests r²SCAN made most magnetic metals' net moments too large, a few by over half. A weak moment can be several times too large, and even a large one may not be real."], "caution": "Some of these results are doubtful; see the notes after them.", "structure": {"cell": {"a": 6.203}, "sites": [["Ta", "4a", 0, 0, 0], ["V", "4c", 0.25, 0.25, 0.25], ["Ru", "4d", 0.75, 0.75, 0.75], ["Ga", "4b", 0.5, 0.5, 0.5]], "relaxed_in": "r²SCAN", "starting_structure": "a calculated one from the Alexandria database"}, "values": {"magnetic_order": "ferromagnetic", "kind_of_order_is_decided_in_this_method": true, "net_moment_μB_per_formula_unit": 2.95, "magnetisation_T": 0.58, "site_moments_μB": {"Ta": 0.03, "V": 2.24, "Ru": 0.28}, "spin_polarisation_at_fermi_level_percent": -38, "with_spin_orbit": {"sizes_of_spin_moments_μB": {"V": 2.23, "Ru": 0.27}, "net_spin_moment_μB_per_formula_unit": 2.94}, "without_it_on_the_same_k_points": {"sizes_of_spin_moments_μB": {"V": 2.24, "Ru": 0.28}, "net_spin_moment_μB_per_formula_unit": 2.96}, "list_of_orders": [{"order": "parallel spins", "energy_meV_per_magnetic_atom": 0}, {"order": "spins opposed in 1/4 of the V–V pairs at 4.39 Å and half at 6.20 Å", "energy_meV_per_magnetic_atom": 47}, {"order": "spins opposed in half of the V–V pairs at 4.39 Å and all at 6.20 Å", "energy_meV_per_magnetic_atom": 71}, {"order": "spins opposed in 2/3 of the V–V pairs at 4.39 Å and 1/3 at 6.20 Å", "energy_meV_per_magnetic_atom": 138}]}, "ground_state": {"method": "r²SCAN", "program": "dft", "energy_above_hull_meV_per_atom": 11}, "notes_on_the_results": {"notes": ["By their coarse meshes of k-points, the list's energies can be several meV off.", "The polarisation is averaged over about 0.1 eV, and is negative since it favours the minority spin.", "This is the lowest state found from six collinear starts. The list's distances and energies, per V, are from rougher runs with fewer k-points, on the structure relaxed from parallel spins. With the two compared states relaxed and with the full k-points, the best other state of short period (spins opposed in half of the pairs at 4.39 Å and all at 6.20 Å) lies 71 meV per V higher. An order that turns over less often, as with two layers up and two down, or unevenly, as with one spin in four, lies closer to parallel spins, at +47 meV per V in the rougher runs, but isn't counted as the best other state. The list leaves out further states, from +177 up.", "It isn't a half-metal: the minority spin has a gap of 1.16 eV, but the Fermi level lies 0.09 eV above it."]}}